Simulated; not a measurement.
{"formula": "Na5SnP3", "space_group": "P2_1/c", "property": "spin–orbit splittings at the band edges", "method": {"name": "r²SCAN with spin–orbit coupling", "program": "dft", "known_error": "In our tests on 11 semiconductors with no atom heavier than tellurium, r²SCAN's split-off energies were typically 5% under the measured ones (in Carrier and Wei, arXiv:cond-mat/0403409), while its gaps are usually too narrow, and its spin splittings have had only one test against measurement (Sakano et al., arXiv:1205.3005)."}, "notes": ["The bands, and so the gap, were made self-consistent with spin–orbit coupling, with no atom moved.", "The crystal has an inversion, which with time reversal keeps every level twofold, so no band's spins are split.", "Coordinates of k are in the reciprocal axes of the conventional cell.", "The remaining notes are on the crystal's structure and ground state.", "The gap in r²SCAN is typically 20 to 30% too narrow, by our tests."], "values": {"r²SCAN_gap_without_the_coupling_eV": 1.54, "r²SCAN_gap_with_the_coupling_eV": 1.53, "valence_top_at": "Γ", "conduction_bottom_at": "near k = (0.33, 0.38, −0.33)", "valence_spin_splitting_meV": 0, "valence_spin_splitting_coefficient_α_eV_Å": 0, "conduction_spin_splitting_meV": 0, "conduction_spin_splitting_coefficient_α_eV_Å": 0}, "structure": {"cell": {"a": 8.275, "b": 7.417, "c": 15.613, "beta": 121.54}, "sites": [["Na", "4e", 0.0037, 0.1611, 0.0817], ["Na", "4e", 0.092, 0.0028, 0.761], ["Na", "4e", 0.2545, 0.5202, 0.0887], ["Na", "4e", 0.3158, 0.6437, 0.7426], ["Na", "4e", 0.41, 0.0383, 0.0883], ["Sn", "4e", 0.3374, 0.1468, 0.4105], ["P", "4e", 0.0604, 0.2334, 0.9175], ["P", "4e", 0.3368, 0.703, 0.9295], ["P", "4e", 0.3597, 0.2441, 0.2633]], "relaxed_in": "r²SCAN", "starting_structure": "a measured one from the Crystallography Open Database"}, "ground_state": {"method": "r²SCAN", "program": "dft", "energy_above_hull_meV_per_atom": 0, "magnetic_order": "none"}, "notes_on_the_results": {"notes": ["Without the coupling, neither edge is a threefold level that lies clear of the other bands, so no split-off energy is given."]}, "run_times": {"this_property": ["r²SCAN+SOC single point with band energies (36 atoms, 18 k-points, with a search for the band edges over many further k-points): 36 s on 16 vCPUs (AMD EPYC)."]}}